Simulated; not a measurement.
{"formula": "La6Zn7", "space_group": "R-3m", "property": "optical response and colour of a metal", "method": {"name": "r²SCAN", "program": "dft", "known_error": "In our tests on 21 metals, its reflectance near 633 nm missed the measured one by 4 percentage points in the median, but by 19 to 28 in copper, TiN and AuAl₂, and in an earlier test by 38 in VN."}, "notes": ["The spectrum is that of independent particles, without local fields or spin–orbit coupling. The free electrons' damping isn't calculated, but taken as 0.1 eV. The transitions between bands are smeared by 0.1 eV, and their lifetimes, which would smooth peaks and dips, are left out.", "A reflectance is a flat surface's at normal incidence, and the colour is that of its mirror reflection in daylight. They and ε are means over polarisations. The film is free-standing and has that mean ε, and the sunlight is AM1.5G. The sphere is far smaller than the wavelength, and a value for a range is a mean over photon energy.", "r²SCAN misplaces the f levels of La, so the transitions from or to them are unreliable.", "The lowest plasmon is taken as the first energy at which ε₁ rises through zero with an ε₂ under 2, or under 5 if that zero is sharp. The strongest peak of energy loss can lie far higher. Over 8 eV ε₁ often grazes zero, so the plasmon can be many eV wide, and another zero could have counted. Its energy hasn't been tested against measurement."], "values": {"unscreened_plasma_energy_of_free_electrons_eV": 3.02, "least_unscreened_plasma_energy_over_polarisations_eV": 2.81, "polarisation_of_plasmon_and_onset": "none, as they are those of the mean ε", "lowest_plasmon_eV": 11.39, "interband_onset_eV": null, "reflectance_percent": {"450 nm": 66, "550 nm": 70, "633 nm": 71, "650 nm": 71}, "permittivity_at_633_nm": {"ε1": -16, "ε2": 24}, "interband_ε2": {"0.5 eV": 121, "0.75 eV": 68, "1 eV": 54, "1.25 eV": 48, "1.5 eV": 41, "2 eV": 23, "3 eV": 9.7, "5 eV": 6.0}, "plasmonic_quality_−ε1/ε2_at_633_nm": 0.67, "colour_CIELAB": {"L*": 87, "a*": -1, "b*": 3, "C*": 3}, "sunlight_absorbed_by_an_opaque_piece_percent": 30, "daylight_through_a_10_nm_film_percent": 20, "width_of_hyperbolic_range_eV": 0.0, "absorption_of_a_small_sphere_in_water_um2_per_um3": {"400 to 700 nm": 15, "700 to 1350 nm": 3.2}, "mean_interband_ε2_from_800_to_2500_nm": 61}, "structure": {"cell": {"a": 5.826, "c": 31.828}, "sites": [["La", "6c", 0, 0, 0.1716], ["La", "6c", 0, 0, 0.3439], ["La", "6c", 0, 0, 0.4436], ["Zn", "3a", 0, 0, 0], ["Zn", "18h", 0.1547, 0.8453, 0.9296]], "relaxed_in": "r²SCAN", "starting_structure": "a calculated one from the Alexandria database"}, "ground_state": {"method": "r²SCAN", "program": "dft", "energy_above_hull_meV_per_atom": 95, "magnetic_order": "none"}, "notes_on_the_results": {"notes": ["The free electrons' plasma energy is 3.02 eV (3.1 across c and 2.8 along c). With the transitions between bands, the lowest plasmon lies at 11.39 eV, where the mean ε₁ rises through zero and ε₂, with the free electrons' part, is 0.60.", "The mean ε₂ of the transitions between bands is already over 1 at 0.3 eV, the lowest energy that is looked at, so no onset is given. A clear window, in which it stays under 1 just above the plasmon, is looked for only where the plasmon lies under 5 eV.", "At 633 nm, depending on the polarisation, it reflects 73% across c and 66% along c, a contrast of 7 points.", "The absorption of a small sphere of it in water has no strong, clear peak between 0.5 and 5 eV, but rises to 90 μm² per μm³ by 5 eV. The sphere's plasmon needs ε₁ near −3.5 and a small ε₂.", "From 0.3 eV, the lowest energy that is looked at, to 0.46 eV, ε₁ is negative for one polarisation and positive for another. But to count as hyperbolic it has to be larger in size than ε₂ in both, and no such range is 0.05 eV wide. Within that stretch it comes nearest at 0.35 eV, where ε is −46 + 182i across c and 20 + 169i along c."]}, "run_times": {"this_property": ["r²SCAN single point with independent-particle optics (13 atoms, 242 k-points, 121-point k-mesh for the optics, 237 bands, k·p interpolation between the k-points): 77 s on 4 vCPUs (AMD EPYC)."]}}